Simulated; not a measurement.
{"formula": "YMnPt6", "space_group": "P4/mmm", "property": "magnetic ground state among collinear orders", "method": {"name": "r²SCAN", "program": "dft", "known_error": "On metals of V to Ni other than oxides and halides in our tests, it told rightly whether a magnet has a net moment or is an antiferromagnet in 82 of 96, made strong magnets' net moments 14% too large on average, and gave moments to 13 of 22 that have no magnetic order. Its competing phases and elements may have used any of our builds. Put on one zero, their energies agreed within 0.13 meV per atom in nine of ten, but about one magnetic run in fifty ended in another state."}, "notes": ["The moments are spins alone, and a site's is that within a sphere whose radius is about 0.4 of its atom's shortest bond.", "A label such as Pt1 counts that element's sites, in the structure's order.", "The values with spin–orbit coupling rest on a further run, with no atom moved and the spins started along c. All the others leave it out.", "The polarisation is averaged over about 0.1 eV.", "Moments that are too large can reverse the polarisation's sign, as they do in iron.", "In our tests r²SCAN made most magnetic metals' net moments too large, a few by over half. A weak moment can be several times too large, and even a large one may not be real."], "caution": "Some of these results are doubtful; see the notes after them.", "structure": {"cell": {"a": 4.011, "c": 8.011}, "sites": [["Y", "1a", 0, 0, 0], ["Mn", "1b", 0, 0, 0.5], ["Pt", "1c", 0.5, 0.5, 0], ["Pt", "1d", 0.5, 0.5, 0.5], ["Pt", "4i", 0, 0.5, 0.2639]], "relaxed_in": "r²SCAN", "starting_structure": "a calculated one from the Alexandria database"}, "values": {"magnetic_order": "ferromagnetic", "kind_of_order_is_decided_in_this_method": false, "net_moment_μB_per_formula_unit": 4.76, "magnetisation_T": 0.43, "site_moments_μB": {"Mn": 4.14, "Pt1": 0.07, "Pt2": 0.13, "Pt3": 0.13}, "spin_polarisation_at_fermi_level_percent": 7, "with_spin_orbit": {"sizes_of_spin_moments_μB": {"Mn": 4.14, "Pt": 0.11}, "net_spin_moment_μB_per_formula_unit": 4.74}, "without_it_on_the_same_k_points": {"sizes_of_spin_moments_μB": {"Mn": 4.16, "Pt": 0.13}, "net_spin_moment_μB_per_formula_unit": 4.94}, "list_of_orders": [{"order": "parallel spins", "energy_meV_per_magnetic_atom": 0}, {"order": "spins opposed in none of the Mn–Mn pairs at 4.01 Å and half at 8.01 Å", "energy_meV_per_magnetic_atom": 4.7}, {"order": "spins opposed in half of the Mn–Mn pairs at 4.01 Å and none at 8.01 Å", "energy_meV_per_magnetic_atom": 9.1}, {"order": "spins opposed in half of the Mn–Mn pairs at 4.01 Å and all at 8.01 Å", "energy_meV_per_magnetic_atom": 11.5}, {"order": "spins opposed in all of the Mn–Mn pairs at 4.01 Å and all at 8.01 Å", "energy_meV_per_magnetic_atom": 69}]}, "ground_state": {"method": "r²SCAN", "program": "dft", "energy_above_hull_meV_per_atom": 24}, "notes_on_the_results": {"notes": ["By their coarse meshes of k-points, the list's energies can be several meV off.", "The magnetic order is undecided, since the lowest states are too close to rank with confidence. One of them has opposed spins and no net moment, and the values are for another.", "This is the lowest state found from seven collinear starts. The list's distances and energies, per Mn, are from rougher runs with fewer k-points, on the structure relaxed from parallel spins. With the full k-points, and relaxed only where that promised a gain, the best other state of short period (spins opposed in half of the pairs at 4.01 Å and none at 8.01 Å) lies 8.7 meV per Mn higher. An order that turns over less often, as with two layers up and two down, or unevenly, as with one spin in four, lies closer to parallel spins, at +3.4 meV per Mn with the full k-points, but isn't counted as the best other state. The list leaves out further states, from +16.8 up."]}}